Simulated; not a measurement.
{"formula": "MgNpO4", "space_group": "Cmmm", "property": "magnetic ground state among collinear orders", "method": {"name": "r²SCAN", "program": "dft", "known_error": "On compounds of Ce, Yb and the actinides in our tests, it told rightly whether a magnet has a net moment or is an antiferromagnet in 29 of 41, and gave moments to 30 of 43 that have no magnetic order."}, "notes": ["The moments are spins alone, and a site's is that within a sphere whose radius is about 0.4 of its atom's shortest bond.", "A label such as O1 counts that element's sites, in the structure's order.", "The values with spin–orbit coupling rest on a further run, with no atom moved and the spins started along c. All the others leave it out. A small change in an actinide's spin doesn't show that the coupling matters little.", "A partly filled 5f shell has several states in r²SCAN, and a calculation can end in one that is up to 0.1 eV per atom above the lowest, with another gap and another ranking of the magnetic orders.", "The moments on neptunium are the spins alone, without the orbital moment, which opposes the spin and is usually as large or larger. The real moments on neptunium, and their order, may be quite different, or they may vanish.", "r²SCAN puts the filled 5f levels of neptunium too high and the empty ones too low, so the real gap may be much wider than r²SCAN's, as it was by 1.5 to 2 eV in our tests of three dioxides.", "With spin–orbit coupling a gap in r²SCAN is usually too narrow, so it needn't be nearer the real one than the gap without."], "caution": "Some of these results are doubtful; see the notes after them.", "structure": {"cell": {"a": 6.486, "b": 6.642, "c": 3.44}, "sites": [["Mg", "2a", 0, 0, 0], ["Np", "2c", 0.5, 0, 0.5], ["O", "4h", 0.2036, 0, 0.5], ["O", "4i", 0, 0.3067, 0]], "relaxed_in": "r²SCAN", "starting_structure": "a calculated one, made by putting other elements into a structure from the Materials Project or the Crystallography Open Database and relaxing it with the learned potential PET-OMat"}, "values": {"magnetic_order": "antiferromagnetic", "kind_of_order_is_decided_in_this_method": true, "net_moment_μB_per_formula_unit": 0.0, "site_moments_μB": {"Np": [0.93, -0.93], "O1": [0.04, -0.04]}, "with_spin_orbit": {"sizes_of_spin_moments_μB": {"Np": 0.85}}, "without_it_on_the_same_k_points": {"sizes_of_spin_moments_μB": {"Np": 0.93}}, "list_of_orders": [{"order": "spins opposed in all of the Np–Np pairs at 3.44 Å, half at 4.64 Å, all at 6.49 Å and none at 6.64 Å", "energy_meV_per_magnetic_atom": -7.4}, {"order": "the ground state's order (spins opposed in all of the Np–Np pairs at 3.44 Å, half at 4.64 Å, all at 6.49 Å and all at 6.64 Å)", "energy_meV_per_magnetic_atom": -7.4}, {"order": "spins opposed in all of the Np–Np pairs at 3.44 Å, half at 4.64 Å, none at 6.49 Å and all at 6.64 Å", "energy_meV_per_magnetic_atom": -6.8}, {"order": "spins opposed in all of the Np–Np pairs at 3.44 Å, none at 4.64 Å, none at 6.49 Å and none at 6.64 Å", "energy_meV_per_magnetic_atom": -6.6}, {"order": "parallel spins", "energy_meV_per_magnetic_atom": 0}]}, "ground_state": {"method": "r²SCAN", "program": "dft", "energy_above_hull_meV_per_atom": 0}, "notes_on_the_results": {"notes": ["By their coarse meshes of k-points, the list's energies can be several meV off.", "Spins are opposed in all of the Np–Np pairs at 3.44 Å and in half at 4.64 Å. The spins form alternating (111) layers, 2.8 Å apart.", "This is the lowest state found from ten collinear starts. The list's distances and energies, per Np, are from rougher runs with fewer k-points, on the structure relaxed from parallel spins. With the full k-points, and relaxed only where that promised a gain, this state lies 7.3 meV per Np below parallel spins. Relaxing this order promised next to no gain, so its structure is the one to which the parallel start relaxed. The list leaves out further states, from −6.4 up."]}}